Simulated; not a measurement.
{"formula": "SiO2", "space_group": "C222_1", "property": "piezoelectric response", "method": {"name": "r²SCAN, from the Berry phases and stresses of strained cells, the Born charges and the vibrations at Γ, at 0 K", "program": "dft", "known_error": "In our tests of r²SCAN on three crystals like wurtzite, d₃₃ was 2 to 20% from the measured one, and a soft crystal's coefficients, or those whose electrons' and atoms' parts largely cancel, can be much further off."}, "notes": ["The coefficients are the independent ones of one domain, in Voigt's notation, with x along a and y in the plane of a and b. e is for a held strain, and d for a free crystal. Both change sign in the inverted crystal.", "The remaining notes are on the crystal's structure and ground state.", "The gap in r²SCAN is typically 20 to 30% too narrow, by our tests."], "caution": "The crystal's structure or ground state is in some doubt; see the notes after the results.", "structure": {"cell": {"a": 4.932, "b": 8.827, "c": 8.202}, "sites": [["Si", "8c", 0.0914, 0.1639, 0.0628], ["O", "4a", 0.1912, 0, 0], ["O", "4b", 0, 0.1544, 0.25], ["O", "8c", 0.1593, 0.2187, 0.549]], "relaxed_in": "r²SCAN", "starting_structure": "a calculated one from the Materials Project"}, "values": {"largest_longitudinal_e_C_per_m2": 0.04, "largest_longitudinal_d_pC_per_N": 0.7, "largest_shear_d_pC_per_N": 4.8, "size_of_hydrostatic_d_pC_per_N": 0.0, "largest_longitudinal_g_mV_m_per_N": 19.3, "largest_thickness_coupling_k2_percent": 0.1, "largest_shear_thickness_coupling_k2_percent": 0.5, "largest_clamped_film_e31f_C_per_m2": 0.13, "largest_harvesting_figure_GPa": 0.48, "e_C_per_m2": {"e14": 0.01, "e25": 0.13, "e36": -0.03}, "d_pC_per_N": {"d14": 0.3, "d25": 4.8, "d36": -1.7}, "elastic_constants_GPa": {"C11": 65.4, "C12": -7.3, "C13": -28.1, "C22": 79.1, "C23": 27.1, "C33": 69.7, "C44": 34.2, "C55": 26.5, "C66": 15.4}}, "ground_state": {"method": "r²SCAN", "program": "dft", "energy_above_hull_meV_per_atom": 9, "magnetic_order": "none"}, "notes_on_the_results": {"notes": ["The longitudinal e is largest in size along (x, y, z) = (0.58, 0.58, 0.58), at +0.04 C/m². Of that, −0.09 comes from the electrons with the atoms held, and +0.13 from the atoms' shifts, to which the vibration at 1083 cm⁻¹ (76% O and 24% Si, by kinetic energy) gives +0.11.", "A plate's most nearly longitudinal thickness vibration has a coupling k² of up to 0.1%, with the plate's normal along (x, y, z) = (0.75, 0.52, 0.41). Along it, the static permittivity with the cell held is 3.8, and the stiffness against stretching is 49 GPa. A shear thickness vibration's k² is up to 0.5%, with the normal along (x, y, z) = (0.73, 0.69, 0.00). Its motion is along (x, y, z) = (0.00, 0.00, 1.00), with an e of 0.07 C/m² in size and a stiffness at zero field of 30.1 GPa. The static permittivity along that normal is 3.8.", "In a film that its substrate holds in the plane, the transverse coefficient e₃₁,f, which is the charge on its faces for a stretch in the plane, is up to 0.13 C/m² in size, with the film's normal along b. With that normal, e₃₁,f is −0.13 C/m² for a stretch along (x, y, z) = (0.71, 0.00, −0.71), against +0.13 for one across that. Of the −0.13, +0.12 comes from the electrons with the atoms held, and −0.25 from the atoms' shifts, to which the vibration at 1083 cm⁻¹ (76% O and 24% Si, by kinetic energy) gives −0.29. The harvesting figure e₃₁,f²/ε is up to 0.48 GPa, with the normal along b, where the film's relative permittivity is 3.9.", "In size, the largest longitudinal d is 0.7 pC/N, along (x, y, z) = (0.58, 0.58, 0.58). The largest voltage coefficient g of a plate with electrodes on its faces, which is d over the free crystal's permittivity, both along its normal, is 19.3 mV m/N, along (x, y, z) = (0.58, 0.58, 0.58). The largest shear coefficient of any cut is 4.8 pC/N in size, with the field along b, and the shear in the plane normal to the field. The crystal isn't polar, so an equal pressure on all sides gives no polarisation.", "The remaining notes are on the crystal's structure and ground state.", "The crystal's relaxation moved far from the starting structure.", "The crystal lies 9 meV per atom above another structure of this formula, a measured one (COD 9005017) in space group P3_221."]}, "run_times": {"this_property": ["r²SCAN DFPT Γ-point phonons, permittivity and Born charges with their ground state (12 atoms, 48 k-points, further k-points of its own for the field's response): 22 s on 16 vCPUs (AMD EPYC).", "r²SCAN single point with Berry-phase polarisation, 7 runs (12 atoms, 75 k-points): 8 to 10 s each on 4 vCPUs (AMD EPYC), summing to 66 s.", "Together these used 10 vCPU-minutes."]}}